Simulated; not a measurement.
{"formula": "InGa2Sn", "space_group": "P4/mmm", "property": "Mössbauer parameters", "of": {"nucleus": "119Sn"}, "method": {"name": "r²SCAN", "program": "dft", "known_error": "In our tests its isomer shifts missed 27 measured ones by 0.12 mm/s on average, and its splittings were typically a quarter off, and too large for tin(II)."}, "notes": ["The parameters are for atoms at rest. Velocities are for the γ ray of 23.87 keV. The splitting has the sign of eQVzz, for the excited level's tabulated quadrupole moment Q of −132 mb (Stone, IAEA, INDC(NDS)-0833, 2021).", "The isomer shift is against CaSnO₃ or SnO₂, from the density at the nucleus by a straight line that is fitted to the measured shifts of 27 sites. How well it ranks similar crystals hasn't been tested.", "Spin–orbit coupling is left out, which can move the gradients at and beside In and Sn. In our tests it moved some heavy elements' by next to nothing, and Bi's in Bi₂Se₃ by over half.", "The remaining notes are on the crystal's structure and ground state.", "r²SCAN puts grey tin, the reference for Sn, about 0.1 eV per atom too far below white tin, the metal (against the real difference in Mehl et al., arXiv:2010.07168). So a metal's formation energy can be about 0.1 eV too high for each Sn atom, as our fit to measured intermetallics also finds, with a wide scatter. That changes its energy above the hull only where elemental Sn is a competing phase."], "structure": {"cell": {"a": 4.69, "c": 4.09}, "sites": [["In", "1a", 0, 0, 0], ["Ga", "2e", 0, 0.5, 0.5], ["Sn", "1c", 0.5, 0.5, 0]], "relaxed_in": "r²SCAN", "starting_structure": "a calculated one from the Alexandria database"}, "values": {"sites": {"Sn": {"isomer_shift_mm_per_s": 2.73, "quadrupole_splitting_mm_per_s": 0.25, "Vzz_1e21_V_per_m2": -3.05, "asymmetry": 0, "Vzz_axis": "along c"}}}, "ground_state": {"method": "r²SCAN", "program": "dft", "energy_above_hull_meV_per_atom": 161, "magnetic_order": "none"}, "notes_on_the_results": {"notes": ["At Sn, a coarser mesh of k-points changes the quadrupole splitting by 0.03 mm/s.", "By Löwdin's projections, Sn's valence shell holds 1.49 s and 2.23 p electrons, of which the p orbital along the axis of Vzz holds 0.76 electrons, and the two across it 0.73 each on average. These counts move charge from anions to cations, so they compare only between sites with like neighbours, and to about 0.03 electron. In our tests an imbalance of under 0.2 electron followed the gradient poorly. In a few test crystals an s electron was worth about +3.6 mm/s of shift, and a p electron −0.4."]}, "run_times": {"this_property": ["r²SCAN single point with electric field gradients (4 atoms, 10,982 k-points): 15 s on 16 vCPUs (AMD EPYC).", "r²SCAN single point with electric field gradients (4 atoms, 4,394 k-points): 25 s on 4 vCPUs (AMD EPYC).", "r²SCAN single point (4 atoms, 2,420 k-points): 14 s on 4 vCPUs (AMD EPYC).", "Together these used 6.6 vCPU-minutes."]}}